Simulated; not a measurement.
{"step": "Ni(CH2CHCH2)(Cp)* → Ni(CH2CHCH2)* + (Cp)*", "covered_by": "CH3*, 4 in the cell, or 3.5 a nm²", "abbreviations": {"Cp": "cyclopentadienyl, C5H5"}, "face": "NiSi(111)", "about": "Part of a network of reactions for the thermal atomic layer deposition of NiSi on itself. The slab was cut from the crystal at rev-vdW-DF2's lattice (a = 5.156, b = 3.364, c = 5.600 Å), and is 8.2 Å thick, with its lowest 57% of atoms held and Ni and Si outermost. In rev-vdW-DF2 it had the lowest surface energy, by only 1 to 3%, of 39 endings of 9 low-index faces that aren't polar, each in its smallest cell, at chemical potentials midway between those of the film's equilibria with its two neighbouring solids. In rev-vdW-DF2's tests of this slab with Cl, CO and an adatom, a finer k-mesh than the energies' moved an energy of adsorption by up to 0.01 eV (0.8%), a wider cell (where the site was the same) by 0.009 eV (0.7%), and more held layers by 0.03 eV (2.3%), where the percentages are of those energies' mean size.", "method": "Plane-wave PAW DFT in our DFT code. rev-vdW-DF2 made the structures and vibrations, from starts that learned potentials proposed, and r²SCAN+rVV10, optB88-vdW and RPBE are single points on those structures. optB88-vdW is close kin to rev-vdW-DF2, so their agreement shows little. RPBE has no dispersion, so it binds large fragments too weakly, to the slab and to each other. A star marks what is adsorbed. Energies are electronic, with no zero-point energy unless they say so. PET-MAD ran with D3 dispersion. The slab is Ni42Si48, with its lowest 51 atoms held, in a cell of 1.16 nm² by 25 Å, with a dipole correction. Its k-mesh is 2×2 shifted for structures and 3×3 shifted for energies, which are extrapolated from a Gaussian smearing of 0.2 eV. Each energy had a search for lower electronic states. rev-vdW-DF2's also tested for a magnet, and the other methods have spin only where it found one. In a bond or a structure the slab's atoms are marked (s) and the layer's (l), and z is from the slab's highest atom under the layer alone. Atoms count as bonded within 1.22 times the sum of their covalent radii plus 0.1 Å, and hollows of different stacking aren't told apart. Wavenumbers are with the slab held still, so by the reduced mass the stretch of a bond to one of its atoms is too low, by up to about half where that atom is much the lighter. The layer is held still too, so the stretch of a heavy atom's bond to one of its light atoms can be several times too low. The layer's copies are spectators, and whatever the equation names is added to them. Every structure has that same count, which stay whole on the slab but are arranged anew, and its energy is taken against the layer alone, as its own search arranged it, which needn't be the lowest way. What is added can squeeze the spectators into the rest of a small cell, which can cost more than on a wide face at this coverage. Only a metal atom that is added, bare or in a complex, may bond to spectators, and not if one of its ligands is their like. Any other bond to one counts as another species, and so as another step. Whether such a layer would form, or last at a process's temperature, isn't tested here. Each reactant and product is at its lowest found, in a cell of its own with the whole layer. But Ni(CH2CHCH2)(Cp)* was sought by landing the free molecule, so a lower form may lie behind a barrier. A path may pass through such a form, and the values still count from the given one.", "the_layer_alone_in_rev-vdW-DF2": {"copies_by_their_bonds": {"C to 1 Si": 4}}, "search": "The learned potential PET-MAD began 32 scans, tried tops in 32 further arrangements of the spectators, and refined the lowest. A further search put DFT's top on the clean face among the spectators. Another search began from a low pose of Ni(CH2CHCH2)(Cp)* that DFT had relaxed. DFT tried only the lowest few paths, and a lower one may exist. Moves between sites, of the spectators too, are taken to be faster than the step.", "known_errors": ["Against 15 barriers of small molecules on Ru, Rh, Ir and NiAl, derived from measurements (three are those of functionals that match molecular beams, one of them RPBE), the mean absolute error was 0.41 eV (46% of the mean size) in rev-vdW-DF2, 0.50 (55%) in r²SCAN+rVV10, 0.35 (39%) in optB88-vdW and 0.16 (18%) in RPBE. On average rev-vdW-DF2 put the 7 from the gas 0.56 eV (77%) too low, the 5 splittings on the surface 0.29 eV (31%) too low and the 3 recombinations 0.28 eV (22%) too high. In rev-vdW-DF2, 29 differences between them of over 0.2 eV (0.87 on average) were 58% off, and 86% had the right sign. So rev-vdW-DF2 missed our pass mark (0.2 eV and 25%, with differences under 50% off and 85% right in sign). RPBE met it. Trends between faces are barely tested. No measured case had a halogen, a precursor or a large ligand, or was on Mo or a silicide.", "In all 26 whole reactions that were checked against tabulated enthalpies (of metal halides, carbonyls and RuO₄), all four methods put the way from the gaseous precursor to the film too far uphill, by a mean 1.6 to 1.9 eV a molecule (47% to 57% of the mean size). Their spread doesn't show this error, and how it's shared among the steps is unknown.", "That check is of clean faces. Among spectators only two values were checked, water's binding among O on Ru and CO's barrier to burning among O on Rh (with 0.44 of a layer, against the measured 0.5), and the mean absolute error was 0.18 eV (20% of the mean size) in rev-vdW-DF2, 0.33 (37%) in r²SCAN+rVV10, 0.18 (21%) in optB88-vdW and 0.27 (30%) in RPBE. These are too few for a pass.", "A lower arrangement may exist. A fragment that is no step's reactant has seldom had such a start.", "Of 161 random states and tops on covered faces, a search twice as long from another seed found one lower by over 0.1 eV for 29 (18%), by 1.12 eV at most, and only a higher one for 25. It found one for 1 of the 2 that had none.", "In 14 random cases with no spin in the narrower cells, VASP's r²SCAN+rVV10 gave the saddles' heights over their two ends within 0.008 eV of this program's on average (1.0% of their mean size), and 0.04 eV at worst."], "outcome": "The top is a saddle that was converged on DFT's forces, with a negative curvature along its mode. DFT relaxations from its two sides gave the structures before and after it. Those could stop at 0.05 eV/Å, so either may be a shelf and no true minimum.", "top_above_the_reactants_eV": {"covered": {"rev-vdW-DF2": 0.67, "r²SCAN+rVV10": 0.76, "optB88-vdW": 0.74, "RPBE": 1.09, "range": "0.42 eV, 52% of their mean size (0.09 eV without RPBE)"}, "clean": {"rev-vdW-DF2": 0.38, "r²SCAN+rVV10": 0.4, "optB88-vdW": 0.41, "RPBE": 0.43}}, "top_above_the_free_molecule_eV": {"covered": {"rev-vdW-DF2": -0.48, "r²SCAN+rVV10": -0.56, "optB88-vdW": -0.59, "RPBE": 1.67, "range": "2.26 eV, 274% of their mean size (0.11 eV without RPBE)", "signs": "differ, but only by RPBE's"}, "clean": {"rev-vdW-DF2": -1.54, "r²SCAN+rVV10": -1.75, "optB88-vdW": -1.63, "RPBE": -0.14}}, "rise_of_the_top_from_the_clean_face_eV": {"rev-vdW-DF2": 1.07, "r²SCAN+rVV10": 1.19, "optB88-vdW": 1.04, "RPBE": 1.81, "range": "0.77 eV, 60% of their mean size (0.15 eV without RPBE)", "signs": "agree"}, "entrance": "PET-MAD pressed the molecule through the layer onto the slab and lifted it off in several ways, and DFT relaxed only the highest point of the lowest one or two, with the height of its centre held and springs that keep its bonds from stretching far, which can raise it. A point whose layer then moved by over 0.8 Å is passed over, so the easiest way in may be lower. It lay 3.8 Å from the slab, and at -0.32 eV against the free molecule in rev-vdW-DF2. So no clear barrier over the gas was seen, but the potential may hide one further in. The layer moved by up to 0.5 Å in that relaxation, so a point further in may lie higher.", "rates": {"about": "By transition-state theory, at kT/h over the highest in free energy of the top and the two sides, with no tunnelling, diffusion or count of equivalent paths. Where two fragments meet, a constant is per site, and is to be multiplied by both coverages. The adsorbate's atoms vibrate harmonically on a rigid slab, with imaginary modes and those under 50 cm⁻¹ raised to that, which understates the entropy of what is loosely bound. They leave out the layer's own vibrations and the entropy of its arrangements. The products apart have no energy here, so no rise to them is counted.", "°C": [200, 300, 400], "forward": {"rev-vdW-DF2_zero_point_change_to_the_top_eV": -0.05, "rev-vdW-DF2_prefactor_over_the_top_at_300_°C_per_s": "2.6e+12", "log10_rate_constant_per_s": {"rev-vdW-DF2": [5.8, 7.0, 7.8], "r²SCAN+rVV10": [4.9, 6.2, 7.2], "optB88-vdW": [5.1, 6.4, 7.3], "RPBE": [1.4, 3.4, 4.7], "range": [4.4, 3.6, 3.1], "range_without_RPBE": [0.9, 0.8, 0.6]}}, "from_the_gas": {"about": "Of an ideal gas that is trapped at every collision, and then either leaves or takes this step, on 15 sites a nm². It assumes a free way to where the path begins, which may be a ready hole in the layer, so the real chance may be orders of magnitude lower.", "collisions_per_site_and_s_at_10_Pa": [6300.0, 5700.0, 5300.0], "log10_chance_per_collision_if_the_way_in_is_free": {"rev-vdW-DF2": [-1.6, -2.3, -2.8], "r²SCAN+rVV10": [-0.8, -1.6, -2.2], "optB88-vdW": [-0.5, -1.4, -2.0], "RPBE": [-24.5, -21.2, -18.9], "range": [24.0, 19.8, 16.9], "range_without_RPBE": [1.1, 0.9, 0.8]}}}, "in_rev-vdW-DF2": {"apart": {"Ni(CH2CHCH2)(Cp)*": "Ni to 1 Si; C to 1 Si"}, "along_the_path": {"before": {"eV_against_the_top_on_the_structures_mesh": -0.19, "parting_Ni1–C12_Å": 2.12, "bonded": "Ni to 1 Ni and 3 Si; C to 1 Si (×3); C to 1 Ni and 1 Si"}, "top": {"eV_against_the_top_on_the_structures_mesh": 0.0, "parting_Ni1–C12_Å": 2.58, "bonded": "Ni to 1 Ni and 3 Si; C to 1 Si (×3)"}, "after": {"eV_against_the_top_on_the_structures_mesh": -1.03, "parting_Ni1–C12_Å": 4.47, "bonded": "Ni to 2 Ni and 3 Si; C to 1 Si (×2)"}}, "at_the_top": {"bonds_to_the_slab_Å": {"Ni1–Si(s)": [2.25, 2.31, 2.68], "Ni1–Ni(s)": [2.69], "C2–Si(s)": [1.97], "C14–Si(s)": [2.09], "C16–Si(s)": [2.04]}, "own_bonds_Å": {"Ni1–C5": 2.1, "C2–C5": 1.49, "Ni1–C7": 2.11, "C5–C7": 1.39, "C10–C12": 1.43, "C12–C14": 1.45, "C14–C16": 1.5, "C10–C18": 1.38, "C16–C18": 1.46}, "bader_charge_e": -1.52, "bader_charges_e": {"Ni1": -0.01, "C2": -0.56, "C5": -0.12, "C7": -0.12, "C10": -0.03, "C12": -0.1, "C14": -0.4, "C16": -0.47, "C18": -0.04}, "work_function_eV": {"the_layer_alone": 4.3, "with_it": 3.76}, "wavenumbers_cm-1": "161i 85 93 112 131 158 163 195 205 235 247 270 312 352 417 507 532 583 679 685 706 747 768 798 819 866 871 882 911 939 946 966 981 1037 1049 1062 1095 1158 1212 1235 1256 1316 1368 1378 1400 1453 1499 2919 2924 3035 3057 3080 3094 3098 3111 3124 3151", "to_the_nearest_spectators_Å": ["H15–H(l) 1.87", "H8–H(l) 2.26", "H17–C(l) 2.44"], "structure_Å": "Ni1 0.00 0.00 0.84; C2 2.49 -0.44 1.94; H3 3.54 -0.12 2.11; H4 2.26 -1.29 2.59; C5 1.55 0.72 2.06; H6 1.96 1.63 1.60; C7 0.35 0.90 2.72; H8 -0.07 1.90 2.75; H9 -0.02 0.23 3.50; C10 0.31 -2.26 3.20; H11 0.78 -1.71 4.01; C12 -0.83 -1.83 2.47; H13 -1.54 -1.07 2.78; C14 -1.19 -2.89 1.54; H15 -2.22 -3.24 1.57; C16 -0.11 -3.92 1.62; H17 -0.46 -4.95 1.68; C18 0.75 -3.47 2.71; H19 1.65 -3.99 3.05; Si(s) -0.59 1.62 -0.61; Si(s) -1.02 -1.78 -0.22; Ni(s) -2.39 0.00 -0.39; Si(s) 2.38 -0.95 0.04; Si(s) 0.81 -4.02 -0.20; H(l) -3.89 -3.60 2.34; H(l) -0.21 4.09 2.20; C(l) 0.37 -7.24 1.88"}}, "notes": ["On the clean face, the reactants are still whole on both sides of the saddle, so it only changes how they're bound.", "The two faces' tops are bound in unlike ways, so their difference includes a change of path.", "In RPBE the reactant lies above the free molecule at this structure, so barriers and rates from that state mean little there."], "run_times": ["a search for a fragment's layers with the learned potential PET-MAD (154 atoms): 2,962 s on 16 vCPUs (AMD EPYC).", "anneals by molecular dynamics, and relaxations with a learned potential, and not DFT (106 atoms): 104 s on one shared H100.", "relaxations with a learned potential, and not DFT (106 atoms): 1 s on one shared H100.", "rev-vdW-DF2 relaxation of a slab in our DFT code, 5 runs (106 atoms): 123 to 234 s each on 16 vCPUs (AMD EPYC, Intel Xeon).", "rev-vdW-DF2 single point on a slab in our DFT code, with a search for lower electronic states, 3 runs (106 to 125 atoms): 26 to 888 s each on 16 vCPUs (AMD EPYC, Intel Xeon).", "a search for a fragment's poses with the learned potential PET-MAD (109 atoms): 1,691 s on 16 vCPUs (AMD EPYC).", "a search for a step's saddles with the learned potential PET-MAD, 4 runs (109 to 125 atoms): 988 to 5,462 s each on 16 vCPUs (AMD EPYC, Intel Xeon).", "a search for a fragment's poses among spectators with the learned potential PET-MAD (125 atoms): 2,124 s on 16 vCPUs (Intel Xeon).", "rev-vdW-DF2 search for a saddle and its ends in our DFT code, with the learned potential PET-MAD choosing the steps, 2 runs (125 atoms): 992 to 1,842 s each on 16 vCPUs (Intel Xeon).", "r²SCAN+rVV10 single point on a slab in our DFT code, with a search for lower electronic states, 2 runs (106 to 125 atoms): 230 to 236 s each on 16 vCPUs (AMD EPYC, Intel Xeon).", "optB88-vdW single point on a slab in our DFT code, with a search for lower electronic states, 2 runs (106 to 125 atoms): 70 to 158 s each on 16 vCPUs (AMD EPYC, Intel Xeon).", "RPBE single point on a slab in our DFT code, with a search for lower electronic states, 2 runs (106 to 125 atoms): 44 to 63 s each on 16 vCPUs (AMD EPYC).", "rev-vdW-DF2 force constants of an adsorbate by finite differences in our DFT code, 4 runs (125 atoms): 452 to 746 s each on 16 vCPUs (AMD EPYC, Intel Xeon)."]}